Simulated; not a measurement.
{"formula": "Mn2AsP", "space_group": "Pmma", "property": "orbital make-up of the electronic states", "method": {"name": "r²SCAN, with Löwdin's projections of the states", "program": "our DFT code", "known_error": "In our tests on 61 crystals, our DFT code and VASP agreed within 0.05 eV on a centre and 1 point on a share nine times in ten, but another choice of orbitals often changes a share by 10 to 60% of itself, and typically moves a centre by 0.1 eV, or by 0.3 for an early metal's d and 0.7 for a metal's p."}, "notes": ["Our DFT code projects the states on free atoms' orbitals, made orthogonal by Löwdin's method, and our own script averages over energy, so counts and shares are approximate.", "A shell's centre is the mean energy of the middle 80% of its filled states, over all its element's atoms, and its marks are the means around their 10% and 90% points. Its count includes its share of the bonds, so a formally empty shell has one too.", "Energies are from the Fermi level, and states are counted down to −12 eV, or −17 for As 4s, As 4p and P 3p. A shell may have gaps between its marks, so its centre is a mean and needn't be a level. Weight in a distant band can pull a mark far out, and the centre too.", "Densities of states are of both spins, and are converged to about 5%, except beside narrow peaks and in dips. Those at the Fermi level are averaged over about 0.1 eV, so beside a steep edge they take in its tail.", "The rest of the states lies in shells that aren't named, such as most elements' outer s, or in no orbital, as between the atoms. Most metals' empty p shells aren't projected on, so their neighbours' counts and shares take in part of that weight.", "The remaining notes are on the crystal's structure and ground state.", "r²SCAN can give a metal moments that are too large, or that the real one lacks, and can choose the wrong order.", "r²SCAN's large moments on Mn made several metals' volumes over 5% too large in our tests."], "caution": "The crystal's structure or ground state is in some doubt; see the notes after the results.", "values": {"filled_shells": {"Mn 3d": {"electrons_per_atom": 5.6, "centre_eV": -3.4, "lower_mark_eV": -5.2, "upper_mark_eV": -1.4}, "As 4s": {"electrons_per_atom": 1.7, "centre_eV": -11.75, "lower_mark_eV": -12.9, "upper_mark_eV": -7.2}, "As 4p": {"electrons_per_atom": 3.9, "centre_eV": -3.92, "lower_mark_eV": -6.1, "upper_mark_eV": -1.4}, "P 3p": {"electrons_per_atom": 4.0, "centre_eV": -3.8, "lower_mark_eV": -6.0, "upper_mark_eV": -1.4}}, "states_at_the_fermi_level_per_eV_per_atom": 0.42, "mean_states_per_eV_per_atom_in_ranges_from_the_fermi_level": {"−1.5 to 0 eV": 0.36, "−0.3 to 0 eV": 0.45, "0 to 0.3 eV": 0.43, "0 to 1.5 eV": 0.73}, "shares_at_the_fermi_level_percent": {"Mn 3d": 54, "As 4p": 17, "P 3p": 17, "As 4s": 2, "the rest": 9}, "states_at_the_fermi_level_per_eV_per_atom_of_its_element": {"Mn 3d": 0.46, "As 4s": 0.03, "As 4p": 0.3, "P 3p": 0.3}}, "structure": {"cell": {"a": 5.591, "b": 3.646, "c": 6.326}, "sites": [["Mn", "2a", 0, 0, 0], ["Mn", "2d", 0, 0.5, 0.5], ["As", "2e", 0.25, 0, 0.3334], ["P", "2f", 0.25, 0.5, 0.8324]], "relaxed_in": "r²SCAN", "starting_structure": "a calculated one from the Materials Project"}, "ground_state": {"method": "r²SCAN", "program": "our DFT code", "energy_above_hull_meV_per_atom": 38, "magnetic_order": "ferromagnetic"}, "notes_on_the_results": {"notes": ["Within 1.5 eV of the Fermi level the density of states, per eV and atom and averaged over about 0.1 eV, is highest (1.36) at the upper end of that range. Within 1.5 eV of the Fermi level it is lowest (0.25) at −1.05 eV.", "The remaining notes are on the crystal's structure and ground state.", "The crystal's relaxation moved far from the starting structure.", "The crystal's relaxation began in space group Pmc2_1 with 8 atoms in the primitive cell, and ended within 0.03 Å of the higher symmetry of space group Pmma.", "Another structure of this formula, one from OQMD in space group P-6m2, lies 20 meV per atom below the crystal."]}, "run_times": {"this_property": ["Our DFT code, r²SCAN single point with density of states (8 atoms, 420 k-points, 2,376-point k-mesh for the density of states, spin-polarised): 1.9 min on 16 vCPUs (Intel Xeon)."]}}